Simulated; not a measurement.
{"formula": "Cu6SnWS8", "space_group": "F-43m", "property": "Seebeck coefficient against doping and temperature", "of": {"carriers": "holes"}, "method": {"name": "Boltzmann equation at a constant relaxation time, on HSE06's bands with spin–orbit coupling, as our own script fitted them to its levels and r²SCAN's", "program": "The DFT code and BoltzTraP2 26.3.1", "known_error": "In our tests on 16 doped crystals with gaps under 1 eV in r²SCAN, it missed 66 measured coefficients by 20 μV/K in the median, and nine in ten by under 70."}, "notes": ["BoltzTraP2 interpolated the bands from 65 k-points that symmetry leaves distinct, and misses further points near the edges by about 2 meV.", "Each mass is that of one parabolic band with as many holes and the same conductivity or Seebeck coefficient.", "While one sign of carrier conducts, the coefficient depends on how the relaxation time changes with energy, and not on its length. The second set of values has scattering in proportion to the density of states, which in doped crystals missed measurements by more, nearly always falling short, and sometimes had the wrong sign.", "Doping only moves the Fermi level in the static crystal's bands, which is crude at 10²¹ per cm³. Phonon drag and polarons are left out, and whether the crystal can be so doped or so heated isn't calculated.", "The remaining notes are on the crystal's structure and ground state.", "r²SCAN puts Cu's and Ag's filled d levels too high, so such a compound's gap is typically 0.6 to 1.1 eV too narrow, and can close."], "caution": "Some of these results are doubtful; see the notes after them.", "structure": {"cell": {"a": 10.808}, "sites": [["Cu", "24f", 0.2515, 0, 0], ["Sn", "4c", 0.25, 0.25, 0.25], ["W", "4a", 0, 0, 0], ["S", "16e", 0.3803, 0.3803, 0.3803], ["S", "16e", 0.8795, 0.8795, 0.8795]], "relaxed_in": "r²SCAN", "starting_structure": "a calculated one from the Materials Cloud three-dimensional crystals database, as copied in the data set Massive Atomic Diversity"}, "values": {"net_doping_per_cm3": [1e+18, 1e+19, 1e+20, 1e+21], "seebeck_coefficient_microvolt_per_K": {"300 K": [626, 428, 234, 77], "600 K": [711, 513, 316, 137], "900 K": [761, 563, 366, 177]}, "seebeck_coefficient_with_scattering_by_density_of_states_microvolt_per_K": {"300 K": [572, 376, 191, 45], "600 K": [659, 461, 266, 89], "900 K": [704, 509, 312, 127]}, "conductivity_over_relaxation_time_1e18_per_ohm_m_s": {"300 K": [0.025, 0.26, 2.6, 26], "600 K": [0.025, 0.25, 2.5, 25], "900 K": [0.024, 0.24, 2.4, 23]}, "undoped_seebeck_coefficient_microvolt_per_K": {"900 K": -181}, "undoped_seebeck_coefficient_with_scattering_by_density_of_states_microvolt_per_K": {"900 K": -867}, "undoped_conductivity_over_relaxation_time_1e18_per_ohm_m_s": {"900 K": 0.00035}, "undoped_carriers_of_each_sign_per_cm3": {"900 K": 5500000000000000.0}, "fermi_level_below_the_valence_band_top_eV": {"300 K": [-0.12, -0.06, 0.01, 0.14], "600 K": [-0.29, -0.17, -0.05, 0.12], "900 K": [-0.49, -0.31, -0.13, 0.08]}, "conductivity_mass_in_electron_masses": {"300 K": [1.1, 1.1, 1.1, 1.1], "600 K": [1.1, 1.1, 1.1, 1.1], "900 K": [1.2, 1.2, 1.2, 1.2]}, "seebeck_mass_in_electron_masses": {"300 K": [2.8, 2.8, 2.8, 2.7], "600 K": [2.7, 2.7, 2.7, 2.7], "900 K": [2.7, 2.7, 2.6, 2.6]}, "highest_power_factor_over_relaxation_time_1e10_W_per_m_K2_s": {"300 K": 17, "600 K": 46, "900 K": 72}, "doping_at_that_power_factor_per_cm3": {"300 K": 4e+20, "600 K": 9e+20, "900 K": 1e+21}, "seebeck_coefficient_at_that_power_factor_microvolt_per_K": {"300 K": 136, "600 K": 142, "900 K": 177}, "gap_of_these_bands_eV": 1.6}, "ground_state": {"method": "r²SCAN", "program": "dft", "energy_above_hull_meV_per_atom": 0, "magnetic_order": "none"}, "notes_on_the_results": {"notes": ["The bands are r²SCAN's, corrected by a fit to HSE06's own levels at 33 k-points. Near the edges the fit misses a point that is left out of it by about 3 meV, on average.", "The bands have a gap of 1.60 eV, against a gap of 0.74 eV in r²SCAN with spin–orbit coupling.", "Within 0.3 eV of their top, the valence bands have maxima at Γ (one valley), at Γ (one valley, shared by 2 bands, 0.02 eV lower) and at Γ (one valley, 0.26 eV lower).", "The undoped values hang on the gap, and the coefficient above all on the assumption that electrons and holes have the same relaxation time. At 900 K they hold only for a perfect crystal, since a real one's defects can outnumber so few carriers. At 900 K the coefficient can be tens of μV/K off, since the sums count no state over 18 kT from the Fermi level. At 300 and 600 K the gap is too wide for the sums to give them.", "The highest power factor is sought among the dopings of 10¹⁷ to 10²¹ per cm³ that give the coefficient the carriers' own sign, and leave the Fermi level within 0.5 eV of the gap. At 900 K it is still rising at one of those limits.", "The remaining notes are on the crystal's structure and ground state.", "Learned potentials relaxed some other structures of this formula and put them higher, and DFT didn't calculate them, so one may still be lower."]}, "run_times": {"this_property": ["r²SCAN+SOC single point with band energies, 6 runs (16 atoms, 4×4×4 k-mesh): from 20 s (bands at 3 k-points) to 64 s (bands at 50 k-points) on 16 vCPUs (AMD EPYC), summing to 3.4 min.", "Gaussian-process model of a hybrid's correction to the bands, 3 runs: 2 s each on 4 vCPUs (AMD EPYC), summing to 6 s.", "HSE06+SOC single point with band energies, 4 runs (16 atoms, 16 k-points, light settings): from 2.4 min (bands at 6 k-points) to 3.3 min (bands at 9 k-points) on 32 vCPUs (AMD EPYC), summing to 11 min.", "BoltzTraP2, band interpolation and Boltzmann transport (16 atoms, 28 bands, 65 irreducible k-points): 6 s on 4 vCPUs (AMD EPYC).", "BoltzTraP2, band interpolation and search for valleys (16 atoms, 28 bands, 65 irreducible k-points): 3 s on 4 vCPUs (AMD EPYC).", "Together these used 6.9 vCPU-hours."]}}